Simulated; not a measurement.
{"title": "Selective deposition: a molecule's loss from a full layer of Hacac [acetylacetone (enol)] on wurtzite CoO(0001) with 5.7 bridging OH per nm² (a model of cobalt's native oxide), by H₂ [hydrogen]", "notation": "A star marks what is bound to the surface. Where an atom or a bond is called the face's, it may be the layer's.", "scope": "Only a few sorts of loss were searched, and “the by-product” is whatever leaves the layer. No other isomer of what leaves was searched.", "series": [{"series": "Selective deposition: a molecule's loss from a layer of Hacac [acetylacetone (enol)] on each surface, by H₂ [hydrogen]", "what_changes": "the surface"}, {"series": "Selective deposition: a molecule's loss from a layer of each inhibitor on wurtzite CoO(0001) with 5.7 bridging OH per nm² (a model of cobalt's native oxide), by H₂ [hydrogen]", "what_changes": "the inhibitor"}, {"series": "Selective deposition: a molecule's loss from a layer of Hacac [acetylacetone (enol)] on wurtzite CoO(0001) with 5.7 bridging OH per nm² (a model of cobalt's native oxide), by each co-reactant", "what_changes": "the co-reactant"}], "method": {"slab": "The slab was cut from the bulk crystal, with 3 bilayers, an OH across each pair of top Co, and H on half of its back's O, so that every Co is Co(II) with four bonds. The whole slab was relaxed, and its lowest bilayer then held. An anneal with a learned potential moved half of the OH to other pairs, which r²SCAN+rVV10 found lower. Its moments are opposed, in the lowest collinear order that a search found, and its lattice is kept hexagonal. It carries a layer of C₅H₇O₂ from Hacac, held by O–Co bonds, in place of some of the face's OH (Hacac + OH* → C₅H₇O₂* + H₂O), with 4 in the cell, or 2.8 per nm². Learned potentials proposed that packing, and it's full by our own criterion. For each sort of loss up to three molecules were tried, from the half that the potential finds better held (or the nearest pairs, for a disulfide), and the easiest is given. A weaker one may go sooner, and the last ones later. For this record DFT relaxed all but the 40 held atoms of the slab's 168 (Co₄₈C₂₀H₄₀O₆₀), in a periodic cell of 12.74 by 12.74 Å at 120° (1.40 nm²) that is 27.5 Å high.", "dft": "Plane-wave PAW DFT in our DFT code, with a cutoff of 540 eV (around which the plane waves fade out), the Γ point alone, Gaussian smearing of 0.01 eV and a dipole correction. Each gas is one molecule in a box, at the same cutoff. Structures were converged on r²SCAN+rVV10's own forces, to 0.03 eV/Å unless a doubt says otherwise, by our optimiser, in which a learned potential only chooses the next point. Each energy is then a single point with a search for lower electronic states, magnetic ones included. That search keeps the slab's magnetic order. The values in HSE06-D3(BJ), optB88-vdW and rev-vdW-DF2 are such single points on r²SCAN+rVV10's structures, and not those methods' own minima or saddles. ωB97M-V was run only where r²SCAN+rVV10 gives the slab a gap of over 1.2 eV in all the states concerned.", "search_for_poses": "The bound state is the lowest unreacted one that the searches for reactions met, so only places near the reacting sites were tried.", "search_for_reactions": "The sorts of reaction were chosen by rule, from the molecule's groups and the face's sites. Each was searched with the potential PET-MAD (PET-MAD-S 1.6, learned from r²SCAN without spin), with D3(BJ) added, from many docked starts at a few sites of each kind, by climbing from half-made bonds and by driving them. DFT followed the likeliest paths of the likeliest sorts, going by their tops and by how firmly their products are held. A product is its own path's, and a lower one may lie at another site. A saddle has a negative curvature in DFT, and was followed down on both sides. No barrier was searched for between the gas, the bound state and a path's own start. A lower path, or another reaction altogether, may exist.", "states": "All of these are r²SCAN+rVV10's, unless a key names another method. An atom's number is its place in the cell, and a bonded neighbour is any atom within about 1.3 times the sum of the covalent radii, which at a saddle can be a mere contact. Energies count from the surface before the step, with any arriving gas far away. An imaginary wavenumber is from DFT's curvature along a direction that the optimiser's model gave, so its size is a lower limit. Atoms' moments are Hirshfeld's. A slab's gap and edges are those of the whole thin slab at its k-points, surface states and underside included, so they aren't the material's own. Where a molecule has no bound empty level, its LUMO is a state of its box. The dipole is the whole cell's, and is positive where its positive end is on top. Lists of vibrations hold the other atoms still, and so can give a smaller imaginary one. Positions are those of the molecule and the atoms that hold it, with the vacuum along +z."}, "known_errors": ["This method's transition states missed our check against measurements: r²SCAN+rVV10 put 18 of 19, mostly of small molecules on silicon and metals, lower against the gas than experiments do, and was off by 0.38 eV on average (76% of their mean size, or 3.7 decades in a rate at 250 °C), and rev-vdW-DF2 by 0.30 eV (59%). A second check judged r²SCAN+rVV10's mean errors by pass marks that we fixed beforehand. Its measurements are mostly of small molecules, and its desorptions mostly of weakly bound ones, near 200 K. The 55 free-energy barriers to desorption from metals were 22% off, mostly too high, which passes, but is no better than guessing one value for all (rev-vdW-DF2 was 30% off, mostly too low, and misses). Without Au and Ag r²SCAN+rVV10's error is 32%, which would miss. The 31 on bare oxides and graphite were 18% off, which passes (rev-vdW-DF2 was 29% off, and misses). The 20 prefactors of desorption were 1.5 decades off, mostly too high, which only just passes, but is no better than guessing one value for all. The 16 free-energy barriers to a first reaction on metals were 26% off, mostly too low, which misses (rev-vdW-DF2 was 26% off, mostly too low, and misses). The 14 free-energy barriers to a layer's decomposition on metals were 51% off, mostly too high, which misses, and is no better than guessing one value for all (rev-vdW-DF2 was 50% off, and misses). The worst was four times too high, in a perfect layer that left its fragments no free site, and 3 more layers gave no value. The 10 chances that a precursor reacts at a collision were 4.2 decades off, too high in 8, which misses, and is no better than guessing one value for all (rev-vdW-DF2 was 4.0 decades off, too high in 8, and misses). About half of those references are our estimates from the dose that saturates a face, whereas the calculation is for its best site. The 12 chances that H₂ or CH₄ reacts at a collision with a metal were 1.6 decades off, too high in 12, which passes (rev-vdW-DF2 was 1.0 decades off, too high in 10, and passes). The 43 full layers' densities were 27% off, which misses. On metals the outcome was right for 42 of 43 molecules that react on heating, and 18 of 27 that leave whole, which misses. Another 5 of its slowest cases hadn't ended. No rate was checked for a precursor of Mo, Ru or Hf, on a native oxide, or for any precursor on a layer.", "Four cases with cobalt's spin, three of them on its oxide, were repeated in VASP as r²SCAN+rVV10 single points. Of their 14 energies, 12 agree within 0.03 eV (by 1% of their mean size, on average). The other two are 0.4 and 1.1 eV higher in VASP (32% and 24%), which kept another spin in the first, and probably another electronic state in the second. Two repeats on the metal didn't finish.", "Outside the rates, energies are electronic ones, extrapolated to no smearing, with no zero-point, thermal or entropy terms and no spin–orbit coupling. They hold for this slab and coverage, and the slab's size wasn't varied for this case.", "The layer is one small, perfect patch, and its neighbours' rearranging adds noise to every energy. A molecule beside a gap, a step or an earlier loss may go much sooner. One that has made further bonds to the face or to its neighbours, which this layer leaves out, may go much later.", "These are calculated steps on ideal slabs, and no forecast of whether or where a film grows, even where the methods agree. A rule that we built on such steps called 22 of 50 published cases of selective deposition rightly (44%), where always saying “no selectivity” gets 25.", "On the cobalt oxide, rev-vdW-DF2 and optB88-vdW nearly close the slab's gap (to 0.1 and 0.2 eV, against 0.9 in r²SCAN+rVV10 and 2.6 in HSE06-D3(BJ)), so their values there deserve less trust. For two layers' loss by heat they put the products 0.4 to 1.1 eV (18 to 36%) below r²SCAN+rVV10's, where HSE06-D3(BJ) put them 0.3 eV above."], "doubts": ["A real native oxide is disordered, has the metal beneath it, and is closer to Co(OH)₂ and rock-salt CoO, whose Co has six bonds. Wurtzite stands in for those because a rock-salt slab had several orbital states within about 0.1 eV, between which repeated runs differed. No Hubbard U is applied to Co."], "binding": {"value": {"quantity": "adsorption energy, which is negative where it binds. With its sign turned it's the barrier to desorption, if none lies in the way of adsorption", "eV": {"r²SCAN+rVV10": -0.1, "HSE06-D3(BJ)": -0.1, "optB88-vdW": -0.14, "rev-vdW-DF2": -0.1}, "agreement": "The slab's 4 methods with dispersion agree on the sign, and span 0.04 eV, or 40% of r²SCAN+rVV10's value."}, "held_by": "no bond or hydrogen bond, going by distances", "shortest_distances_Å": {"its H to the face's O": 2.51}, "states": {"the surface alone": {"bonded_neighbours_Å": {"O107": "H108 0.97, Co87 2.02, Co82 2.03", "H110": "O109 0.97"}, "bader_charges_e": {"O107": -1.25, "H110": 0.57}, "moments_muB": {"cell": 0.0, "Co88": 2.6, "Co93": 2.59, "Co96": -2.59, "Co85": -2.59}, "gap_eV": {"r²SCAN+rVV10": 0.95, "HSE06-D3(BJ)": 2.34}, "band_edges_from_the_vacuum_eV": {"r²SCAN+rVV10": {"highest_filled": -2.84, "lowest_empty": -1.89}, "HSE06-D3(BJ)": {"highest_filled": -3.72, "lowest_empty": -1.38}}, "dipole_e_Å": 0.36}, "the free molecule": {"bonded_neighbours_Å": {"H169": "H170 0.74"}, "bader_charges_e": {"H169": 0.0}, "homo_lumo_gap_eV": {"r²SCAN+rVV10": 10.91, "HSE06-D3(BJ)": 11.49}}, "the bound molecule": {"bonded_neighbours_Å": {"O107": "H108 0.97, Co87 2.02, Co82 2.03", "H110": "O109 0.97", "H169": "H170 0.75"}, "bader_charges_e": {"O107": -1.25, "H110": 0.57, "H169": 0.03, "sum over the atoms from the gas": -0.01}, "moments_muB": {"cell": 0.0, "Co88": 2.6, "Co85": -2.59, "Co93": 2.59, "Co96": -2.59}, "gap_eV": {"r²SCAN+rVV10": 0.95, "HSE06-D3(BJ)": 2.34}, "dipole_e_Å": 0.36}}, "vibrations": {"method": "r²SCAN+rVV10, harmonic, with imaginary wavenumbers written as negative", "moving_atoms": "H2", "zero_point_energy_less_the_reactants_eV": 0.07, "wavenumbers_per_cm": [4329, 382, 348, 185, 173, 154]}, "positions_Å": "Co82 11.06 4.75 12.88; Co87 12.68 7.10 12.78; O107 12.09 5.84 14.26; H108 12.75 5.31 14.71; O109 10.51 8.37 14.28; H110 11.12 7.74 14.70; H169 10.97 6.19 16.48; H170 10.73 6.34 17.17"}, "reactions": [{"sort": "the group's replacement by the co-reactant", "equation": "C₅H₇O₂* + H₂ → Hacac + H*", "reacting_bonds": {"where_the_path's_search_began": "at a Co atom bonded to five O, for the second molecule that was tried", "bonds_to_form": ["H170–O161", "H169–Co92"], "bonds_to_break": ["H169–H170"], "bonds_free_to_break_or_stay": ["O157–Co92", "O157–Co96", "O161–Co92"]}, "outcome": "One saddle was found on the path. The product has a lower form, which a learned potential found and DFT relaxed, and the way to it wasn't calculated.", "doubts": ["Some of these results are doubtful; see the notes after them."], "values": [{"quantity": "barrier, from the bound molecule to the highest saddle", "eV": {"r²SCAN+rVV10": 1.36, "HSE06-D3(BJ)": 1.32, "optB88-vdW": 1.3, "rev-vdW-DF2": 1.19}, "agreement": "The slab's 4 methods with dispersion span 0.17 eV, or 13% of r²SCAN+rVV10's value."}, {"quantity": "energy of the highest saddle, from the reactants apart", "eV": {"r²SCAN+rVV10": 1.25, "HSE06-D3(BJ)": 1.22, "optB88-vdW": 1.16, "rev-vdW-DF2": 1.09}, "agreement": "The slab's 4 methods with dispersion agree on the sign, and span 0.16 eV, or 13% of r²SCAN+rVV10's value."}, {"quantity": "reaction energy with all the products on the surface, from the reactants apart", "eV": {"r²SCAN+rVV10": 1.12, "HSE06-D3(BJ)": 1.09, "optB88-vdW": 0.95, "rev-vdW-DF2": 0.84}, "agreement": "The slab's 4 methods with dispersion agree on the sign, and span 0.28 eV, or 25% of r²SCAN+rVV10's value."}, {"quantity": "reaction energy with the by-product in the gas, from the reactants apart", "eV": {"r²SCAN+rVV10": 1.95, "HSE06-D3(BJ)": 1.77, "optB88-vdW": 1.77, "rev-vdW-DF2": 1.4}, "agreement": "The slab's 4 methods with dispersion agree on the sign, and span 0.55 eV, or 28% of r²SCAN+rVV10's value."}, {"quantity": "the same, with the product in its settled form", "eV": {"r²SCAN+rVV10": 1.82, "HSE06-D3(BJ)": 1.68, "optB88-vdW": 1.51, "rev-vdW-DF2": 1.1}, "agreement": "The slab's 4 methods with dispersion agree on the sign, and span 0.72 eV, or 40% of r²SCAN+rVV10's value."}, {"quantity": "desorption energy of the by-product, which includes the surface's relaxation afterwards, with no barrier searched for", "eV": {"r²SCAN+rVV10": 0.83, "HSE06-D3(BJ)": 0.69, "optB88-vdW": 0.82, "rev-vdW-DF2": 0.56}, "agreement": "The slab's 4 methods with dispersion agree on the sign, and span 0.27 eV, or 33% of r²SCAN+rVV10's value."}], "states": [{"state": "the path's start", "is": "a minimum", "energy_eV": 0.98, "lengths_Å": {"H170–O161": 2.11, "H169–Co92": 1.73, "H169–H170": 0.79, "O157–Co92": 3.13, "O157–Co96": 2.01, "O161–Co92": 3.86}, "other_bonds_since_the_reactants": "Co92–H170 formed"}, {"state": "the saddle", "is": "a saddle", "energy_eV": 1.25, "lengths_Å": {"H170–O161": 1.22, "H169–Co92": 1.66, "H169–H170": 1.0, "O157–Co92": 2.95, "O157–Co96": 2.05, "O161–Co92": 3.53}, "angles_deg": {"H169–H170–O161": 158, "H170–H169–Co92": 123, "O157–Co92–H169": 65, "O161–Co92–H169": 27}, "imaginary_wavenumber_per_cm": 583, "bonded_neighbours_Å": {"Co92": "H169 1.66, O76 1.93, O72 1.94, O73 1.94", "Co96": "O76 1.98, O77 1.99, O80 2.00, O157 2.05", "O157": "C156 1.26, Co96 2.05", "O161": "H170 1.22, C159 1.28", "H169": "H170 1.00, Co92 1.66", "H170": "H169 1.00, O161 1.22"}, "bader_charges_e": {"Co92": 1.18, "Co96": 1.34, "O157": -1.25, "O161": -1.19, "H169": -0.43, "H170": 0.47}, "moments_muB": {"cell": 0.0, "Co85": -2.59, "Co93": 2.59, "Co96": -2.57, "Co86": 2.57}, "gap_eV": {"r²SCAN+rVV10": 0.97, "HSE06-D3(BJ)": 2.44}, "dipole_e_Å": 0.27}, {"state": "the path's end", "is": "a minimum", "energy_eV": 1.12, "lengths_Å": {"H170–O161": 1.02, "H169–Co92": 1.61, "H169–H170": 1.45, "O157–Co92": 3.02, "O157–Co96": 2.06, "O161–Co92": 3.58}, "bonded_neighbours_Å": {"Co92": "H169 1.61, O72 1.95, O73 1.95, O76 1.95", "Co96": "O76 1.98, O77 1.99, O80 2.00, O157 2.06", "O157": "C156 1.25, Co96 2.06", "O161": "H170 1.02, C159 1.31", "H169": "Co92 1.61", "H170": "O161 1.02"}, "bader_charges_e": {"Co92": 1.12, "Co96": 1.34, "O157": -1.23, "O161": -1.21, "H169": -0.47, "H170": 0.61}, "moments_muB": {"cell": 0.0, "Co85": -2.58, "Co96": -2.58, "Co93": 2.57, "Co86": 2.57}, "gap_eV": {"r²SCAN+rVV10": 0.79, "HSE06-D3(BJ)": 2.1}, "dipole_e_Å": 0.45}, {"state": "the surface after the step", "is": "a minimum", "lengths_Å": {"H169–Co92": 1.59}, "bonded_neighbours_Å": {"Co92": "H169 1.59, O76 1.94, O72 1.97, O73 1.97", "Co96": "O77 1.94, O76 1.96, O80 1.97, O111 2.09", "H169": "Co92 1.59"}, "bader_charges_e": {"Co92": 1.06, "Co96": 1.26, "H169": -0.45}, "moments_muB": {"cell": 0.0, "Co85": -2.59, "Co90": 2.58, "Co86": 2.57, "Co93": 2.57}, "gap_eV": {"r²SCAN+rVV10": 0.97, "HSE06-D3(BJ)": 2.47}, "band_edges_from_the_vacuum_eV": {"r²SCAN+rVV10": {"highest_filled": -3.16, "lowest_empty": -2.19}, "HSE06-D3(BJ)": {"highest_filled": -4.06, "lowest_empty": -1.6}}, "dipole_e_Å": 0.1}, {"state": "the leaving gas", "is": "a molecule of C₅H₈O₂", "lengths_Å": {"H170–O161": 1.04}, "bonded_neighbours_Å": {"O157": "C156 1.25", "O161": "H170 1.04, C159 1.31", "H170": "O161 1.04"}, "bader_charges_e": {"O157": -1.2, "O161": -1.2, "H170": 0.65}, "homo_lumo_gap_eV": {"r²SCAN+rVV10": 4.02, "HSE06-D3(BJ)": 4.88}}, {"state": "the settled product", "bonded_neighbours_Å": {"Co92": "H169 1.73, O76 1.91, O73 1.94, O72 1.97", "Co96": "O77 2.00, O76 2.01, O80 2.06, O111 2.15", "H169": "Co92 1.73"}, "bader_charges_e": {"Co92": 1.11, "Co96": 1.23, "H169": -0.47}, "moments_muB": {"cell": 0.0, "Co85": -2.59, "Co93": 2.58, "Co86": 2.57, "Co90": 2.57}, "gap_eV": {"r²SCAN+rVV10": 1.02, "HSE06-D3(BJ)": 2.43}, "dipole_e_Å": 0.17}], "vibrations_at_its_top": {"method": "r²SCAN+rVV10, harmonic, with imaginary wavenumbers written as negative", "moving_atoms": "C5H9O2", "zero_point_energy_less_the_reactants_eV": 0.07, "wavenumbers_per_cm": [3179, 3129, 3125, 3087, 3061, 3024, 3001, 1878, 1597, 1559, 1507, 1464, 1460, 1454, 1449, 1376, 1361, 1339, 1300, 1242, 1218, 1043, 1033, 1027, 1022, 946, 936, 790, 734, 660, 652, 559, 549, 429, 426, 374, 246, 207, 182, 171, 126, 116, 113, 91, 87, 43, 41, -608]}, "positions_Å": {"the saddle": "O72 -0.01 9.00 12.22; O73 1.71 11.74 12.18; O76 3.18 9.14 12.11; O77 4.83 12.05 12.34; O80 6.32 9.34 12.22; Co92 1.58 9.92 12.85; Co96 4.65 10.16 12.96; C155 5.76 11.09 15.85; C156 4.29 10.77 15.82; O157 3.72 10.76 14.69; C158 3.63 10.52 17.04; C159 2.27 10.34 17.24; C160 1.75 10.28 18.65; O161 1.35 10.25 16.35; H162 5.92 12.09 15.42; H163 6.27 10.39 15.19; H164 6.19 11.05 16.84; H165 4.24 10.57 17.93; H166 2.54 10.33 19.39; H167 1.05 11.11 18.80; H168 1.17 9.36 18.78; H169 1.45 9.32 14.38; H170 1.54 9.88 15.21", "the surface after the step": "O72 0.04 9.03 12.31; O73 1.72 11.77 12.10; O76 3.14 9.12 12.05; O77 4.79 11.96 12.45; O80 6.40 9.34 12.14; Co92 1.65 9.98 12.93; Co96 4.69 10.06 12.80; O111 4.78 8.35 14.00; H169 1.79 9.89 14.51"}, "notes_on_the_results": {"doubts": ["The path's start lies 1.08 eV above the adsorbed complex. No path up to it was converged, so a higher saddle may lie there."]}}], "run_times": ["r²SCAN+rVV10 relaxation in our DFT code, with the learned potential PET-MAD, given Zn for Co, choosing the steps (168 atoms): 73 s on one H200.", "r²SCAN+rVV10 single point in our DFT code, with a search for lower electronic states, 10 runs (155 to 170 atoms): 331 to 998 s each on 16 vCPUs (AMD EPYC, Intel Xeon).", "r²SCAN+rVV10 relaxation of a molecule in our DFT code, with the learned potential PET-MAD choosing the steps, 2 runs (2 to 15 atoms): 13 to 73 s each on 8 vCPUs (AMD EPYC, Intel Xeon).", "r²SCAN+rVV10 single point of a molecule in our DFT code, with a search for lower electronic states, 2 runs (2 to 15 atoms): 18 to 84 s each on 8 vCPUs (AMD EPYC, Intel Xeon).", "search for the step's paths with the learned potential PET-MAD and D3(BJ) (170 atoms): 4,212 s on 32 vCPUs (Intel Xeon).", "r²SCAN+rVV10 search for saddles and their ends in our DFT code, with the learned potential PET-MAD, given Zn for Co, choosing the steps (170 atoms): 10,071 s on 16 vCPUs (Intel Xeon).", "r²SCAN+rVV10 relaxation in our DFT code, with the learned potential PET-MAD, given Zn for Co, choosing the steps, 6 runs (155 to 170 atoms): 538 to 1,326 s each on 16 vCPUs (AMD EPYC, Intel Xeon).", "anneals by molecular dynamics, and relaxations with a learned potential, and not DFT (155 atoms): 69 s on one shared H100.", "rev-vdW-DF2 single point in our DFT code, with a search for lower electronic states, 2 runs (155 to 168 atoms): 339 to 562 s each on 16 vCPUs (AMD EPYC).", "optB88-vdW single point in our DFT code, with a search for lower electronic states, 2 runs (155 to 168 atoms): 253 to 339 s each on 16 vCPUs (AMD EPYC, Intel Xeon).", "HSE06-D3(BJ) single point in our DFT code, with a search for lower electronic states (155 atoms): 1,845 s on 16 vCPUs (AMD EPYC).", "rev-vdW-DF2 single point of a molecule in our DFT code, with a search for lower electronic states, 2 runs (2 to 15 atoms): 10 to 21 s each on 8 vCPUs (AMD EPYC).", "optB88-vdW single point of a molecule in our DFT code, with a search for lower electronic states, 2 runs (2 to 15 atoms): 10 to 20 s each on 8 vCPUs (AMD EPYC).", "HSE06-D3(BJ) single point of a molecule in our DFT code, with a search for lower electronic states, 2 runs (2 to 15 atoms): 9 to 29 s each on 8 vCPUs (AMD EPYC).", "HSE06-D3(BJ) single point in our DFT code, with a search for lower electronic states (168 atoms): 61 s on one H200.", "rev-vdW-DF2 single points on 4 structures in our DFT code, with a search for lower electronic states (170 atoms): 1,145 s on 16 vCPUs (AMD EPYC).", "optB88-vdW single points on 4 structures in our DFT code, with a search for lower electronic states (170 atoms): 989 s on 16 vCPUs (AMD EPYC).", "HSE06-D3(BJ) single points on 4 structures in our DFT code, with a search for lower electronic states (170 atoms): 6,885 s on 16 vCPUs (AMD EPYC).", "r²SCAN+rVV10 force constants by finite differences in our DFT code, 7 runs (155 to 170 atoms): 701 to 11,763 s each on 16 vCPUs (AMD EPYC, Intel Xeon).", "r²SCAN+rVV10 force constants by finite differences in our DFT code, 2 runs (2 to 15 atoms): 25 to 464 s each on 8 vCPUs (AMD EPYC)."]}